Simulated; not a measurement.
{"formula": "InSb(P2O7)2", "space_group": "Pna2_1", "property": "spin–orbit splittings at the band edges", "method": {"name": "r²SCAN with spin–orbit coupling", "program": "dft", "known_error": "In our tests on 11 semiconductors with no atom heavier than tellurium, r²SCAN's split-off energies were typically 5% under the measured ones (in Carrier and Wei, arXiv:cond-mat/0403409), while its gaps are usually too narrow, and its spin splittings have had only one test against measurement (Sakano et al., arXiv:1205.3005)."}, "notes": ["The bands, and so the gap, were made self-consistent with spin–orbit coupling, with no atom moved.", "The remaining notes are on the crystal's structure and ground state.", "The gap in r²SCAN is typically 20 to 30% too narrow, by our tests."], "structure": {"cell": {"a": 7.955, "b": 16.154, "c": 7.999}, "sites": [["In", "4a", 0.0167, 0.1261, -0.0008], ["Sb", "4a", 0.0191, 0.3773, 0.5012], ["P", "4a", 0.0885, 0.5672, 0.6245], ["P", "4a", 0.0962, 0.8136, 0.897], ["P", "4a", 0.1064, 0.3294, 0.8858], ["P", "4a", 0.1252, 0.0753, 0.5965], ["O", "4a", 0.0053, 0.3216, 0.7183], ["O", "4a", 0.0206, 0.4101, 0.9675], ["O", "4a", 0.0194, 0.0042, 0.5418], ["O", "4a", 0.0346, 0.4244, 0.2741], ["O", "4a", 0.0547, 0.1586, 0.5108], ["O", "4a", 0.068, 0.2559, 0.9926], ["O", "4a", 0.0742, 0.7194, 0.8857], ["O", "4a", 0.1006, 0.855, 0.7317], ["O", "4a", 0.1279, 0.4746, 0.5991], ["O", "4a", 0.1428, 0.094, 0.7788], ["O", "4a", 0.1972, 0.567, 0.0174], ["O", "4a", 0.2126, 0.8519, 0.3611], ["O", "4a", 0.2433, 0.3297, 0.496], ["O", "4a", 0.2461, 0.6163, 0.637]], "relaxed_in": "r²SCAN", "starting_structure": "a calculated one from the Materials Project"}, "values": {"r²SCAN_gap_without_the_coupling_eV": 4.15, "r²SCAN_gap_with_the_coupling_eV": 4.15, "valence_top_at": "Γ", "conduction_bottom_at": "Γ", "valence_spin_splitting_meV": 0, "valence_spin_splitting_coefficient_α_eV_Å": "under 0.05", "conduction_spin_splitting_meV": 0, "conduction_spin_splitting_coefficient_α_eV_Å": "under 0.05"}, "ground_state": {"method": "r²SCAN", "program": "dft", "energy_above_hull_meV_per_atom": 0, "magnetic_order": "none"}, "notes_on_the_results": {"notes": ["Without the coupling, neither edge is a threefold level that lies clear of the other bands, so no split-off energy is given.", "Spins at the valence edge: the band's two branches lie within 1 meV of each other. Near Γ they have no splitting that is linear in k, or one with a coefficient under 0.05 eV Å.", "Spins at the conduction edge: the band's two branches lie within 1 meV of each other. Near Γ they have no splitting that is linear in k, or one with a coefficient under 0.05 eV Å."]}, "run_times": {"this_property": ["r²SCAN+SOC single point with band energies (80 atoms, 8 k-points, with a search for the band edges over many further k-points): 23 min on 16 vCPUs (AMD EPYC)."]}}